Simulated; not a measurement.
{"formula": "Ir2Cu3", "space_group": "R-3m", "property": "Mössbauer parameters", "of": {"nucleus": "193Ir"}, "method": {"name": "r²SCAN", "program": "dft", "known_error": "These runs use the DFT code's usual PAW data, as the ground state did."}, "notes": ["The hyperfine field rests on the calculated magnetic order, leaves out its orbital and dipolar parts, which can be as large, and isn't given as a value. It has hardly been tested at this nucleus, and may be several times off.", "Spin–orbit coupling is left out, which can move the gradients at and beside Ir. In our tests it moved some heavy elements' by next to nothing, and Bi's in Bi₂Se₃ by over half.", "The gradients are those of the magnetic state, whose order, uneven filling of the orbitals or slight distortion can give a site a gradient or an asymmetry that the structure's symmetry forbids."], "caution": "The crystal's structure or ground state is in some doubt; see the notes after the results.", "structure": {"cell": {"a": 2.655, "c": 31.573}, "sites": [["Ir", "6c", 0, 0, 0.401], ["Cu", "3a", 0, 0, 0], ["Cu", "6c", 0, 0, 0.198]], "relaxed_in": "r²SCAN", "starting_structure": "a calculated one from the Alexandria database"}, "values": {"sites": {"Ir": {"isomer_shift_mm_per_s": 0.49, "quadrupole_splitting_mm_per_s": 1.44, "Vzz_1e21_V_per_m2": 9.33, "asymmetry": 0, "Vzz_axis": "along c", "contact_hyperfine_field_T": null}}}, "ground_state": {"method": "r²SCAN", "program": "dft", "energy_above_hull_meV_per_atom": 69, "magnetic_order": "antiferromagnetic", "kind_of_order_is_decided_in_this_method": false}, "notes_on_the_results": {"notes": ["The parameters are for atoms at rest. Velocities are for the γ ray of 73 keV. The splitting has the sign of eQVzz, for the ground level's tabulated quadrupole moment Q of +751 mb (Stone, IAEA, INDC(NDS)-0833, 2021).", "At Ir, a coarser mesh of k-points changes the quadrupole splitting by 0.11 mm/s.", "At Ir the calculation gives a contact hyperfine field of size 8.0 T.", "By Löwdin's projections in the DFT code, Ir's d orbitals hold 8.04 electrons, and dxy + dx²−y² − (dxz + dyz)/2 − dz² is −0.28, with z along the axis of Vzz. These counts move charge from anions to cations, so they compare only between sites with like neighbours, and to about 0.03 electron. A positive imbalance makes Vzz more positive, but uneven p orbitals, which aren't counted, often outweigh it.", "The isomer shift is against Ir metal, from the density at the nucleus by a straight line that is fitted to the measured shifts of 7 sites. So few sites make the known error itself unsure, and five of them are complex ions, which we calculated in salts of our own choice.", "The remaining notes are on the crystal's structure and ground state.", "The magnetic order is undecided, since the lowest states are too close to rank with confidence. DFT often gives a metal weak moments that the real one lacks, so this one's may not be real.", "Spin–orbit coupling takes the ground state's largest spin moment from 0.33 to 0.21 μB."]}, "run_times": {"this_property": ["r²SCAN single point with electric field gradients (10 atoms, 3,267 k-points, spin-polarised): 52 s on 16 vCPUs (Intel Xeon).", "r²SCAN single point with electric field gradients on a coarser k-mesh as a check (10 atoms, 1,600 k-points, spin-polarised): 90 s on 16 vCPUs (Intel Xeon).", "r²SCAN single point (10 atoms, 800 k-points, spin-polarised): 45 s on 16 vCPUs (Intel Xeon).", "Together these used 50 vCPU-minutes."]}}